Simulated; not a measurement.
{"formula": "TiCu4ZnAl2", "space_group": "I4_1/amd", "property": "orbital make-up of the electronic states", "method": {"name": "r²SCAN, with Löwdin's projections of the states", "program": "our DFT code", "known_error": "In our tests on 61 crystals, our DFT code and VASP agreed within 0.05 eV on a centre and 1 point on a share nine times in ten, but another choice of orbitals often changes a share by 10 to 60% of itself, and typically moves a centre by 0.1 eV, or by 0.3 for an early metal's d and 0.7 for a metal's p."}, "notes": ["Our DFT code projects the states on free atoms' orbitals, made orthogonal by Löwdin's method, and our own script averages over energy, so counts and shares are approximate.", "A shell's centre is the mean energy of the middle 80% of its filled states, over all its element's atoms, and its marks are the means around their 10% and 90% points. Its count includes its share of the bonds, so a formally empty shell has one too.", "In our tests against measurement (in arXiv:1505.05245 and arXiv:2007.11150), r²SCAN put the d states of Zn and Cd 1.6 to 3.2 eV too high.", "Energies are from the Fermi level, and states are counted down to −12 eV, or −17 for Ti 3d, Zn 3d and Al 3p. A shell may have gaps between its marks, so its centre is a mean and needn't be a level. Weight in a distant band can pull a mark far out, and the centre too.", "Densities of states are of both spins, and are converged to about 5%, except beside narrow peaks and in dips. Those at the Fermi level are averaged over about 0.1 eV, so beside a steep edge they take in its tail.", "The rest of the states lies in shells that aren't named, such as most elements' outer s, or in no orbital, as between the atoms. Most metals' empty p shells aren't projected on, so their neighbours' counts and shares take in part of that weight."], "structure": {"origin_choice": 2, "cell": {"a": 5.861, "c": 12.237}, "sites": [["Ti", "4a", 0, 0.75, 0.125], ["Cu", "16f", 0.2525, 0, 0], ["Zn", "4b", 0, 0.25, 0.375], ["Al", "8e", 0, 0.25, 0.1228]], "relaxed_in": "r²SCAN", "starting_structure": "a calculated one from the Open Quantum Materials Database"}, "values": {"filled_shells": {"Ti 3d": {"electrons_per_atom": 3.1, "centre_eV": -2.03, "lower_mark_eV": -5.2, "upper_mark_eV": -0.3}, "Cu 3d": {"electrons_per_atom": 9.7, "centre_eV": -3.89, "lower_mark_eV": -4.9, "upper_mark_eV": -2.9}, "Zn 3d": {"electrons_per_atom": 10.0, "centre_eV": -8.05, "lower_mark_eV": -8.2, "upper_mark_eV": -7.4}, "Al 3p": {"electrons_per_atom": 3.0, "centre_eV": -3.72, "lower_mark_eV": -7.5, "upper_mark_eV": -0.8}}, "states_at_the_fermi_level_per_eV_per_atom": 0.19, "mean_states_per_eV_per_atom_in_ranges_from_the_fermi_level": {"−1.5 to 0 eV": 0.41, "−0.3 to 0 eV": 0.2, "0 to 0.3 eV": 0.27, "0 to 1.5 eV": 0.48}, "shares_at_the_fermi_level_percent": {"Ti 3d": 42, "Al 3p": 17, "Cu 3d": 14, "the rest": 26}, "states_at_the_fermi_level_per_eV_per_atom_of_its_element": {"Ti 3d": 0.63, "Cu 3d": 0.052, "Zn 3d": 0.006, "Al 3p": 0.13}}, "ground_state": {"method": "r²SCAN", "program": "our DFT code", "energy_above_hull_meV_per_atom": 65, "magnetic_order": "none"}, "notes_on_the_results": {"notes": ["Within 1.5 eV of the Fermi level the density of states, per eV and atom and averaged over about 0.1 eV, is highest (0.62) at +0.70 eV. Within 1.5 eV of the Fermi level it is lowest (0.18) at −0.10 eV."]}, "run_times": {"this_property": ["Our DFT code, r²SCAN single point with density of states (16 atoms, 7×7×7 k-mesh, 13×13×13 k-mesh for the density of states): 54 s on 16 vCPUs (Intel Xeon)."]}}